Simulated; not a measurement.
{"formula": "SrZrRh2", "space_group": "P4/mmm", "property": "electric field gradients and quadrupole couplings", "method": {"name": "r²SCAN", "program": "dft", "known_error": "In our tests on 74 crystals, 83 quadrupole couplings of various elements lay typically 10% from the measured ones, and within 25% four times in five, though small ones can be far off."}, "notes": ["The gradients are for atoms at rest. Vzz is the tensor's principal value of largest size. A coupling is the size of eQVzz/h, for the isotope's tabulated quadrupole moment Q (Stone, IAEA, INDC(NDS)-0833, 2021)."], "caution": "Some of these results are doubtful; see the notes after them.", "values": {"sites": {"Sr": {"Vzz_1e21_V_per_m2": -8.76, "asymmetry": 0.0, "Vzz_axis": "along c", "isotope": "87Sr", "quadrupole_coupling_size_MHz": 64.6, "highest_NQR_line_MHz": 10.8}, "Zr": {"Vzz_1e21_V_per_m2": 1.3, "asymmetry": 0.0, "isotope": "91Zr", "quadrupole_coupling_size_MHz": 5.52, "highest_NQR_line_MHz": 1.66}, "Rh": {"Vzz_1e21_V_per_m2": -0.64, "asymmetry": 0.0}}}, "structure": {"cell": {"a": 3.313, "c": 7.4}, "sites": [["Sr", "1a", 0, 0, 0], ["Zr", "1b", 0, 0, 0.5], ["Rh", "2h", 0.5, 0.5, 0.2996]], "relaxed_in": "r²SCAN", "starting_structure": "a calculated one from the Alexandria database"}, "ground_state": {"method": "r²SCAN", "program": "dft", "energy_above_hull_meV_per_atom": 48, "magnetic_order": "none"}, "notes_on_the_results": {"notes": ["At Zr and Rh, a coarser mesh of k-points may change the gradient by up to a quarter, or by 0.04 × 10²¹ V/m² where it is small."]}, "run_times": {"this_property": ["r²SCAN single point with electric field gradients (4 atoms, 12,500 k-points): 15 s on 16 vCPUs (Intel Xeon).", "r²SCAN single point with electric field gradients (4 atoms, 5,054 k-points): 13 s on 4 vCPUs (AMD EPYC).", "Together these used 4.9 vCPU-minutes."]}}